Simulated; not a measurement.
{"formula": "KCu2TiCl8", "space_group": "P-1", "property": "band gap", "method": {"name": "HSE06, without phonons or spin–orbit coupling", "program": "dft", "known_error": "In our tests on 44 magnetic insulators of 3d metals, HSE06 missed the measured gap, mostly an edge of absorption, by 0.7 eV on average, and was usually too wide."}, "notes": ["Whether the gap is direct is judged in the zone of the magnetic cell, which is twice as large as the crystal's primitive cell and folds its bands.", "The remaining notes are on the crystal's structure and ground state.", "r²SCAN binds monovalent Cu in halides too weakly against divalent Cu and the metal, by 0.3 to 0.5 eV for each Cu atom in our tests against measurement. So it makes the real CuCl, CuBr and CuI unstable, and halides with less Cu too stable.", "r²SCAN+U+rVV10 can choose the wrong magnetic order, or give one to a crystal that really has none."], "values": {"band_gap_eV": 0.81, "gap_type": "indirect", "least_direct_gap_eV": 0.93, "sizes_of_the_largest_moments_within_atomic_spheres_μB": {"Cu": 0.36}}, "structure": {"cell": {"a": 5.977, "b": 6.441, "c": 8.19, "alpha": 71.52, "beta": 80.58, "gamma": 83.16}, "sites": [["K", "1a", 0, 0, 0], ["Cu", "2i", 0.4794, 0.5208, 0.8138], ["Ti", "1g", 0, 0.5, 0.5], ["Cl", "2i", 0.0893, 0.5092, 0.7737], ["Cl", "2i", 0.1553, 0.8303, 0.3635], ["Cl", "2i", 0.3557, 0.3038, 0.4538], ["Cl", "2i", 0.5015, 0.7723, 0.9539]], "relaxed_in": "r²SCAN+U+rVV10 (U = 1.4 eV on Ti)", "starting_structure": "a calculated one from the Alexandria database"}, "ground_state": {"method": "r²SCAN+U+rVV10", "program": "dft", "energy_above_hull_meV_per_atom": 40, "band_gap_eV": 0.28, "magnetic_order": "antiferromagnetic"}, "run_times": {"this_property": ["HSE06 single point with band energies, 3 runs (24 atoms, 18 k-points, spin-polarised): from 91 s (bands at 6 k-points) to 1.7 min (bands at 7 k-points) on 32 vCPUs (Intel Xeon), summing to 4.8 min.", "PBEsol+U single point, 2 runs (24 atoms, 6 k-points, spin-polarised): 18 to 27 s each on 4 vCPUs (Intel Xeon).", "PBEsol+U search for the lowest filling of the orbitals (24 atoms, 6 k-points, spin-polarised, light settings): 36 s on 4 vCPUs (Intel Xeon).", "Together these used 2.7 vCPU-hours."]}}